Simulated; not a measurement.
{"property": "adsorption energy", "adsorbate": "C2H6", "adsorbate_name": "ethane", "adsorbate_formula": "C2H6", "surface": "bare β-Ga₂O₃(010)", "series": ["Adsorption of ethyl compounds, EtX, on bare β-Ga₂O₃(010), changing the head group X", "Adsorption of C2H6 on bare oxides, changing the oxide", "Adsorption of C2H6 on β-Ga₂O₃(010), changing how the surface is ended"], "definition": "The energy of the slab with one adsorbate, less those of the relaxed clean slab and the free adsorbate, so that a negative one means binding. It has no zero-point, thermal or spin–orbit term.", "method": "Plane-wave PAW DFT, with a dipole correction and Gaussian smearing of 0.01 eV, extrapolated to none. r²SCAN+rVV10 relaxed the slabs at a cutoff of 570 eV with the Γ point. rev-vdW-DF2, RPBE-D3, HSE06-D3 and ωB97M-V are self-consistent single points on those structures, at 510 eV (570 for ωB97M-V). D3 is the dftd3 library's, with zero damping for RPBE and Becke–Johnson damping for HSE06. The free adsorbate is in a box, at Γ. The DFT code's cutoffs are the middle of a smooth edge, and its single points have its search for lower electronic states. The slab's runs have no spin, and that with the adsorbate was tested for a magnetic state.", "slab": "The slab was cut from the bulk crystal, with 6 planes, of which the lowest 2 are held. Its back is bare and relaxed. Its cell has 48 Ga and 72 O, and one adsorbate on one side, which is 0.73 per nm².", "search": "The learned potential PET-MAD with D3 proposed poses from 80 starts and 48 further moves. DFT took a few steps in 10 trials, and went on to relax 2. The search was for the whole molecule, and didn't look for its reactions, whose products may lie much lower. Starts were put in contact, so a barrier may lie between the gas and a structure here.", "known_errors": "Against 25 measured energies of small molecules on bare MgO, TiO₂ and ZnO, r²SCAN+rVV10 passed our check. It missed them by 0.12 eV on average (20% of their mean), always binding too strongly, and changes between like cases by 0.08 eV (23%). The other methods' errors in the energies were 9% in rev-vdW-DF2, 17% in RPBE-D3, 24% in HSE06-D3 and 19% in ωB97M-V. In 76 adsorptions of molecules on silicon and, less often, its oxide and nitride, mostly weak ones, the mean differences from our values corrected to CCSD(T) were 8% (0.05 eV) for r²SCAN+rVV10, 10% for rev-vdW-DF2, 12% for ωB97M-V, 15% for RPBE-D3 and 17% for HSE06-D3. In 70 random cases, two searches that were at least as thorough as this one differed by over 0.05 eV in five (by up to 1.2 eV, or about 50%), and in a sixth only one of them found a minimum with the molecule whole. So a lower structure is missed in a few per cent or more. In 25 cases, 1.3 to 2 times the area moved the energy by 0.02 eV on average (1%), and 0.19 at most. In 27 cases on nine crystalline faces, a slab half as thick again moved it by 0.01 eV on average (1%) and 0.08 at most, but on rutile TiO₂(110) the thickness moved it by up to 0.3 eV (12%).", "notes": ["The energies here count from a higher, metastable form."], "adsorption_energy_eV": {"r²SCAN+rVV10": -0.63, "rev-vdW-DF2": -0.42, "RPBE-D3": -0.34, "HSE06-D3": -0.57, "ωB97M-V": -0.61}, "agreement": "The 5 functionals agree on the sign. They span 0.29 eV, or 46% of r²SCAN+rVV10's value.", "log10_of_the_desorption_rate_per_s": {"about": "Only an estimate, which takes the binding energy for the barrier. Its prefactor of 1e15 per second is assumed, and could be off by two or three powers of ten. Each 0.1 eV of error in the energy is about another, and r²SCAN+rVV10 mostly binds too strongly, so the true rate is probably higher, and may lie outside the range. A reaction may come first.", "150 °C": {"r²SCAN+rVV10": 7, "range_over_the_functionals": [7, 11]}, "300 °C": {"r²SCAN+rVV10": 9, "range_over_the_functionals": [9, 12]}}, "in_r²SCAN+rVV10": {"geometry": {"about": "A bond here is a distance within 0.4 Å of the sum of two covalent radii, or 0.3 Å with H.", "binding": "No atom of it is within bonding distance of the surface, and it has no ordinary hydrogen bond.", "pair_that_comes_nearest_to_a_bond_ang": {"adsorbate C to surface Ga": 2.73}, "height_of_its_lowest_C_over_the_outermost_O_ang": 2.05, "its_most_changed_bonds_free_and_adsorbed_ang": {"C–H": [[1.091, 1.104], [1.091, 1.104], [1.091, 1.095], [1.091, 1.095]], "C–C": [[1.522, 1.521]]}, "largest_move_in_the_slab_but_for_H_ang": {"Ga": 0.13}, "shortest_distance_to_its_periodic_images_ang": 9.17}, "parts_of_the_energy_eV": {"straining_the_slab": 0.07, "straining_the_adsorbate": 0.07, "joining_the_two_in_those_shapes": -0.77}, "rVV10's_term_within_the_whole_eV": -0.23, "bader_charges_e": {"net_on_the_adsorbate's_atoms": 0.06}, "dipole_of_the_free_adsorbate_debye": 0.0, "shift_of_the_vacuum_level_on_adsorption_eV": -0.52, "other_relaxed_structures": [{"binding": "Its H is near enough to the surface's Ga for a long or partial bond.", "closest_bonds": ["adsorbate H (which had bonds to 1 C) to surface Ga (which had bonds to 3 O), 2.15 Å"], "energy_from_the_same_zero_eV": -0.5}], "structure": {"about": "In Å, from the slab's nearest atom, with z along the outward normal.", "cell_ang": [[11.595, 0.0, 0.0], [-2.913, 11.854, 0.0], [0.0, 0.0, 29.0]], "adsorbate": ["C 0.71 1.26 2.32", "C 2.22 1.44 2.31", "H 0.22 1.77 1.46", "H 0.24 1.74 3.18", "H 0.44 0.20 2.38", "H 2.48 2.50 2.37", "H 2.69 0.93 1.45", "H 2.69 0.96 3.17"], "nearest_atoms_of_the_slab": ["Ga 0.00 0.00 0.00", "Ga 2.93 2.71 0.00", "O -1.23 3.28 0.27", "O 4.16 -0.58 0.27", "O 1.52 -0.94 0.22", "O 1.41 3.65 0.22", "O 2.80 1.41 -1.29", "O 0.14 1.30 -1.29", "O -1.61 -0.57 0.29", "O 4.54 3.28 0.29", "Ga 3.03 -0.53 -1.21", "Ga -0.10 3.24 -1.21", "Ga -2.85 2.82 -0.11", "Ga 5.79 -0.11 -0.11"]}}, "orbital_levels_from_the_vacuum_eV": {"about": "A thin slab's edges differ from a thick crystal's, and may be those of either face. An empty level within 1.2 eV of the vacuum is left out.", "r²SCAN+rVV10": {"clean_slab_over_the_whole_zone": {"highest_filled": -6.41, "lowest_empty": -4.49}, "free_adsorbate": {"highest_filled": -8.42}, "with_the_adsorbate_on_the_mesh": {"highest_filled": -5.89, "lowest_empty": -3.94, "shares_of_those_on_the_adsorbate": [0.0, 0.01]}}, "HSE06": {"clean_slab_over_the_whole_zone": {"highest_filled": -7.19, "lowest_empty": -4.08}, "free_adsorbate": {"highest_filled": -9.18}, "with_the_adsorbate_on_the_mesh": {"highest_filled": -6.69, "lowest_empty": -3.55, "shares_of_those_on_the_adsorbate": [0.0, 0.01]}}}, "runs_below": "They are those on the slab with its adsorbate, and any that ran out of memory. The references' had like inputs, and are left out with their warnings. The first steps were stopped after six on purpose, which the DFT code can call a failure.", "run_times": ["search for poses with the learned potential PET-MAD-S 1.6.0 and D3 (128 atoms): 3,127 s on 16 vCPUs (AMD EPYC).", "r²SCAN+rVV10 first steps from several poses in the DFT code, 3 runs (128 atoms): 349 to 433 s each on 8 vCPUs (AMD EPYC, Intel Xeon).", "r²SCAN+rVV10 relaxation, 2 runs (128 atoms): 63 to 296 s each on 8 vCPUs (AMD EPYC, Intel Xeon).", "r²SCAN+rVV10 single point, 2 runs (128 atoms): 132 to 192 s each on 8 vCPUs (AMD EPYC).", "rev-vdW-DF2 and RPBE single points (128 atoms): 46 s on 8 vCPUs (AMD EPYC).", "HSE06 single point (128 atoms): 546 s on 8 vCPUs (AMD EPYC).", "run in the DFT code that needed more memory: 752 s on 8 vCPUs (AMD EPYC).", "ωB97M-V single point (128 atoms): 1,344 s on 16 vCPUs (Intel Xeon)."]}